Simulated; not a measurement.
{"formula": "NaLi4Cu3F12", "space_group": "Im-3", "property": "magnetic ground state among collinear orders", "method": {"name": "r²SCAN", "program": "dft", "known_error": "On oxides and halides that come out as metals without a U in our tests, it told rightly whether a magnet has a net moment or is an antiferromagnet in 25 of 44, and gave moments to 32 of 38 that have no magnetic order. Its competing phases and elements may have used any of our builds. Put on one zero, their energies agreed within 0.13 meV per atom in nine of ten, but about one magnetic run in fifty ended in another state."}, "notes": ["The moments are spins alone, and a site's is that within a sphere whose radius is about 0.4 of its atom's shortest bond.", "The polarisation is averaged over about 0.1 eV.", "Without a U, r²SCAN can turn an insulating oxide or halide with moments into a metal.", "r²SCAN can give a metal moments that are too large, or that the real one lacks, and can choose the wrong order."], "caution": "Some of these results are doubtful; see the notes after them.", "values": {"magnetic_order": "ferromagnetic", "kind_of_order_is_decided_in_this_method": false, "net_moment_μB_per_formula_unit": 2.0, "magnetisation_T": 0.12, "site_moments_μB": {"Cu": 0.52, "F": 0.04}, "spin_polarisation_at_fermi_level_percent": 100, "whole_band_gap_of_the_insulating_spin_eV": 2.25, "list_of_orders": [{"order": "spins opposed in 1/3 of the Cu–Cu pairs at 3.68 Å", "energy_meV_per_magnetic_atom": -0.2}, {"order": "spins opposed in all of the Cu–Cu pairs at 3.68 Å", "energy_meV_per_magnetic_atom": -0.2}, {"order": "spins opposed in 2/3 of the Cu–Cu pairs at 3.68 Å", "energy_meV_per_magnetic_atom": 0.0}, {"order": "parallel spins", "energy_meV_per_magnetic_atom": 0}]}, "structure": {"cell": {"a": 7.352}, "sites": [["Na", "2a", 0, 0, 0], ["Li", "8c", 0.25, 0.25, 0.25], ["Cu", "6b", 0, 0.5, 0.5], ["F", "24g", 0, 0.1723, 0.3172]], "relaxed_in": "r²SCAN", "starting_structure": "a calculated one from the Alexandria database"}, "ground_state": {"method": "r²SCAN", "program": "dft", "energy_above_hull_meV_per_atom": 27}, "notes_on_the_results": {"notes": ["By their coarse meshes of k-points, the list's energies can be several meV off.", "The magnetic order is undecided, since the lowest states are too close to rank with confidence. One of them has opposed spins and no net moment, and the values are for another.", "No state is clearly lower than this one, of those found from five collinear starts. The list's distances and energies, per Cu, are from rougher runs with fewer k-points, on the structure relaxed from parallel spins. With the full k-points, and relaxed only where that promised a gain, the best other state lies 0.2 meV per Cu lower. That is so slight that parallel spins are shown by convention. The list leaves out the state without moments, which lies at +291.", "The ground state's Fermi level lies less than 0.1 eV above a gap of about 0.5 eV, with 2 electrons between them for every 20 atoms, and less than 0.1 eV below a gap of about 1.7 eV, with 1 hole between them for every 20 atoms. A functional without exact exchange, or a high symmetry, can spread out a carrier that the real crystal traps. It is a half-metal, with its gap in the minority spin."]}}